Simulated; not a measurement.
{"material": "amorphous Ta₂O₅ on Ge", "family": "amorphous insulators on silicon, germanium and other cubic channels", "design": {"channel": "Ge", "host": "Ta", "guest": "Ta", "share": 0.5, "nitrogen": 0}, "what": "one periodic stack of amorphous Ta₂O₅ and Ge(001), with two interfaces", "formula": "Ta34Ge88O101", "method": "A stack is periodic, with two abrupt interfaces on Ge(001), and has no native oxide, interlayer, hydrogen or fixed charge. The insulator has just enough extra anions to take the electrons of the faces' cut bonds. The insulator was melted and quenched between the faces by the learned potential PET-MAD, with every mass set to 25 u, under restraints that keep the channel whole, its back bonds free of anions, the anions apart and the film unpolarised. Then r²SCAN relaxed it for up to about eight steps at one k-point, with the channel's inner planes held, and lined up the two sides by the potentials at their atoms. The insulator's edges are medians over 6 cells of the glass alone, which PET-MAD quenched and r²SCAN relaxed. They are from PBE0 with 1/ε∞ of exact exchange, in one snapshot of PET-MAD's zero-point and 300 K vibrations. The channel's edges are HSE06's at r²SCAN's lattice, with the valence edge raised as spin–orbit coupling raises r²SCAN's. The code is our DFT code, but for the channel's lattice and spin–orbit shift and the glass's ε∞, which are VASP's.", "check_against_measurements": {"summary": "This method failed its check, against internal photoemission from one group on 12 channels and photoemission from seven groups on silicon. Between channels, a change in the insulator's conduction edge over the channel's valence edge was 0.68 eV off (root mean square), where 0.5 was allowed and predicting no change gives 0.70. A change of insulator was 0.69 eV off for electrons, against 0.64, and 0.87 for holes, against 0.92. Without silica, both were about twice as far off as predicting no change. Against internal photoemission, the conduction edges of insulators other than silica lay 0.5 eV too low on silicon, on average, and 0.5 eV too high on germanium. Barriers for holes were 0.7 eV too high on average, and Al₂O₃'s and HfO₂'s on silicon 0.9 to 2.3 eV too high. Nine of the alloy channels weren't compared, SiGe among them. The channel's gap, which the barrier for electrons subtracts, is unchecked, as are the density, the permittivity and the bonds.", "properties": {}}, "caveats": ["The potential feels no long-range field, and it sets where the ions near the interface end up, and so the interface's dipole. Melting eight pairs again in r²SCAN moved their mean barriers by up to 0.7 eV, and the standard errors leave that out.", "A stack has a gap if r²SCAN gives it over 0.3 eV at its one k-point. The others are averaged in, and the mean is unsound if they are the majority.", "By our own rule, a cell is partly crystallised if its cations' strongest Bragg peak is over half a perfect crystal's. Glassy ones have 0.15 to 0.4 of it, and some lie between.", "The hybrid's gaps of these glasses can miss those of real films by about 2 eV either way. Silica's is 9.9 eV against a measured 8.9 (Afanas'ev and Stesmans, 2000)."], "this_stack": {"electron_barrier_ev": 1.431, "hole_barrier_ev": 3.631, "r2scan_gap_at_one_k_point_ev": 0.943}, "mean_of_all_stacks": {"electron_barrier_ev": 1.592, "hole_barrier_ev": 3.469, "percent_with_a_gap": 100.0}, "partly_crystallised": false, "strongest_bragg_peak_of_the_cations": 0.263, "mean_atom_of_the_channel_faces": {"bonds_to_insulator_anions": 2.062, "bonds_to_insulator_cations": 0.0, "bonds_along_the_face": 0.0, "share_with_under_four_bonds": 0.062}, "largest_force_left_ev_angstrom": 0.401, "quench_ps": 13.8, "structure_from_learned_potential": {"lattice_angstrom": [[11.361, 0.0, 0.0], [0.0, 11.361, 0.0], [0.0, 0.0, 32.385]], "sites_fractional": [["Ge", 0.9753, 0.9866, 0.4373], ["Ge", 0.2823, 0.2731, 0.4402], ["Ge", 0.0278, 0.537, 0.4383], ["Ge", 0.2383, 0.7464, 0.4408], ["Ge", 0.5217, 0.0364, 0.4326], ["Ge", 0.7316, 0.2417, 0.435], ["Ge", 0.4887, 0.4922, 0.4359], ["Ge", 0.7773, 0.774, 0.4296], ["Ge", 0.1295, 0.38, 0.3992], ["Ge", 0.378, 0.1376, 0.3912], ["Ge", 0.1279, 0.8836, 0.3965], ["Ge", 0.374, 0.6338, 0.3958], ["Ge", 0.6277, 0.3839, 0.3925], ["Ge", 0.8748, 0.1307, 0.3939], ["Ge", 0.6255, 0.8829, 0.3931], ["Ge", 0.8888, 0.6318, 0.3907], ["Ge", 0.0053, 0.2554, 0.3531], ["Ge", 0.2525, 0.0042, 0.3518], ["Ge", 0.01, 0.7593, 0.3495], ["Ge", 0.2519, 0.5021, 0.3524], ["Ge", 0.5052, 0.2582, 0.3488], ["Ge", 0.7525, 0.0046, 0.3499], ["Ge", 0.5011, 0.7529, 0.3516], ["Ge", 0.7565, 0.5053, 0.3508], ["Ge", 0.125, 0.125, 0.307], ["Ge", 0.375, 0.375, 0.307], ["Ge", 0.125, 0.625, 0.307], ["Ge", 0.375, 0.875, 0.307], ["Ge", 0.625, 0.125, 0.307], ["Ge", 0.875, 0.375, 0.307], ["Ge", 0.625, 0.625, 0.307], ["Ge", 0.875, 0.875, 0.307], ["Ge", 0.0, 0.0, 0.2631], ["Ge", 0.25, 0.25, 0.2631], ["Ge", 0.0, 0.5, 0.2631], ["Ge", 0.25, 0.75, 0.2631], ["Ge", 0.5, 0.0, 0.2631], ["Ge", 0.75, 0.25, 0.2631], ["Ge", 0.5, 0.5, 0.2631], ["Ge", 0.75, 0.75, 0.2631], ["Ge", 0.125, 0.375, 0.2193], ["Ge", 0.375, 0.125, 0.2193], ["Ge", 0.125, 0.875, 0.2193], ["Ge", 0.375, 0.625, 0.2193], ["Ge", 0.625, 0.375, 0.2193], ["Ge", 0.875, 0.125, 0.2193], ["Ge", 0.625, 0.875, 0.2193], ["Ge", 0.875, 0.625, 0.2193], ["Ge", 0.0, 0.25, 0.1754], ["Ge", 0.25, 0.0, 0.1754], ["Ge", 0.0, 0.75, 0.1754], ["Ge", 0.25, 0.5, 0.1754], ["Ge", 0.5, 0.25, 0.1754], ["Ge", 0.75, 0.0, 0.1754], ["Ge", 0.5, 0.75, 0.1754], ["Ge", 0.75, 0.5, 0.1754], ["Ge", 0.125, 0.125, 0.1316], ["Ge", 0.375, 0.375, 0.1316], ["Ge", 0.125, 0.625, 0.1316], ["Ge", 0.375, 0.875, 0.1316], ["Ge", 0.625, 0.125, 0.1316], ["Ge", 0.875, 0.375, 0.1316], ["Ge", 0.625, 0.625, 0.1316], ["Ge", 0.875, 0.875, 0.1316], ["Ge", 0.9918, 0.0071, 0.0889], ["Ge", 0.255, 0.2454, 0.088], ["Ge", 0.0016, 0.4989, 0.0864], ["Ge", 0.2456, 0.7581, 0.0862], ["Ge", 0.5018, 0.0008, 0.0848], ["Ge", 0.7547, 0.246, 0.0845], ["Ge", 0.494, 0.5006, 0.0868], ["Ge", 0.7557, 0.7473, 0.0847], ["Ge", 0.1276, 0.3678, 0.0458], ["Ge", 0.3751, 0.1254, 0.0403], ["Ge", 0.1134, 0.8878, 0.0449], ["Ge", 0.3785, 0.6422, 0.0415], ["Ge", 0.6222, 0.3753, 0.0443], ["Ge", 0.8681, 0.1071, 0.038], ["Ge", 0.6333, 0.8797, 0.0404], ["Ge", 0.8843, 0.6194, 0.0386], ["Ge", 0.0236, 0.2229, 0.0015], ["Ge", 0.2266, 0.019, 0.999], ["Ge", 0.0023, 0.7626, 0.9961], ["Ge", 0.2549, 0.4567, 0.9931], ["Ge", 0.4804, 0.2747, 0.998], ["Ge", 0.7695, 0.9506, 0.9833], ["Ge", 0.5267, 0.7382, 0.9973], ["Ge", 0.7263, 0.514, 0.9986], ["Ta", 0.8373, 0.0124, 0.7632], ["Ta", 0.0984, 0.0434, 0.6209], ["O", 0.8378, 0.786, 0.8786], ["O", 0.0009, 0.3732, 0.7985], ["O", 0.9605, 0.4528, 0.5704], ["O", 0.4081, 0.9791, 0.7879], ["Ta", 0.31, 0.9374, 0.8362], ["Ta", 0.7928, 0.9769, 0.6549], ["O", 0.9296, 0.8921, 0.7924], ["Ta", 0.2656, 0.6588, 0.848], ["Ta", 0.0198, 0.0435, 0.8429], ["O", 0.1843, 0.0306, 0.8225], ["Ta", 0.4104, 0.5341, 0.599], ["Ta", 0.866, 0.3988, 0.5208], ["O", 0.72, 0.6917, 0.4705], ["O", 0.0109, 0.2866, 0.7236], ["O", 0.6833, 0.9907, 0.7813], ["O", 0.7468, 0.5117, 0.5293], ["O", 0.9609, 0.9941, 0.6455], ["O", 0.8739, 0.8268, 0.9687], ["O", 0.5141, 0.724, 0.7735], ["O", 0.5362, 0.2235, 0.5325], ["Ta", 0.545, 0.8957, 0.7772], ["Ta", 0.4554, 0.3965, 0.7087], ["Ta", 0.4206, 0.8852, 0.5178], ["O", 0.2737, 0.3665, 0.7069], ["O", 0.516, 0.7583, 0.5125], ["O", 0.8749, 0.8753, 0.4529], ["Ta", 0.7486, 0.7345, 0.9248], ["O", 0.3123, 0.1786, 0.5771], ["O", 0.4818, 0.2845, 0.8452], ["O", 0.1978, 0.9157, 0.6315], ["O", 0.804, 0.4225, 0.7536], ["O", 0.5519, 0.8675, 0.7198], ["O", 0.38, 0.7624, 0.6781], ["O", 0.134, 0.6389, 0.4572], ["O", 0.6197, 0.1347, 0.8848], ["O", 0.2783, 0.7886, 0.809], ["Ta", 0.3749, 0.2654, 0.5384], ["O", 0.434, 0.7536, 0.9535], ["Ta", 0.7753, 0.1356, 0.8962], ["O", 0.4375, 0.0046, 0.4767], ["O", 0.2684, 0.9228, 0.9592], ["O", 0.0852, 0.3928, 0.8762], ["O", 0.7793, 0.3131, 0.4795], ["Ta", 0.6045, 0.3629, 0.8142], ["Ta", 0.7385, 0.5298, 0.6754], ["O", 0.6593, 0.0559, 0.68], ["O", 0.5674, 0.9872, 0.5442], ["O", 0.6473, 0.4293, 0.8709], ["O", 0.7366, 0.2724, 0.807], ["Ta", 0.0389, 0.4987, 0.8336], ["O", 0.2747, 0.2264, 0.4926], ["O", 0.2967, 0.8136, 0.4851], ["O", 0.9963, 0.2917, 0.9529], ["Ta", 0.8878, 0.2846, 0.7666], ["O", 0.2793, 0.6144, 0.9946], ["O", 0.4243, 0.5569, 0.7234], ["O", 0.3236, 0.6716, 0.6041], ["O", 0.5197, 0.8167, 0.6101], ["O", 0.4535, 0.2273, 0.6911], ["O", 0.8356, 0.289, 0.8917], ["O", 0.8375, 0.5938, 0.9313], ["O", 0.846, 0.9388, 0.7134], ["O", 0.5154, 0.3572, 0.7639], ["O", 0.7672, 0.5956, 0.6237], ["O", 0.1063, 0.7413, 0.9556], ["O", 0.8465, 0.046, 0.8559], ["O", 0.9575, 0.1245, 0.792], ["Ta", 0.9182, 0.3436, 0.6095], ["O", 0.8251, 0.3922, 0.6551], ["O", 0.753, 0.8271, 0.6416], ["O", 0.057, 0.1463, 0.8842], ["Ta", 0.1362, 0.3009, 0.6865], ["O", 0.8134, 0.1618, 0.7359], ["O", 0.6102, 0.4214, 0.6887], ["O", 0.7524, 0.0486, 0.6052], ["O", 0.8659, 0.5917, 0.709], ["Ta", 0.9645, 0.1194, 0.5351], ["O", 0.2637, 0.6198, 0.9046], ["Ta", 0.4451, 0.1862, 0.891], ["O", 0.0769, 0.0161, 0.564], ["Ta", 0.1302, 0.2843, 0.9162], ["Ta", 0.5053, 0.6982, 0.7106], ["O", 0.7135, 0.7445, 0.5559], ["Ta", 0.6405, 0.6334, 0.5163], ["Ta", 0.7836, 0.4472, 0.9011], ["O", 0.3915, 0.3795, 0.4519], ["O", 0.7589, 0.7197, 0.805], ["O", 0.4122, 0.992, 0.6481], ["O", 0.6322, 0.1313, 0.4523], ["O", 0.2072, 0.4047, 0.9455], ["O", 0.6479, 0.5298, 0.8008], ["O", 0.8016, 0.0922, 0.5292], ["O", 0.204, 0.5287, 0.8187], ["O", 0.6399, 0.6674, 0.8865], ["O", 0.5374, 0.5346, 0.4847], ["Ta", 0.3539, 0.84, 0.6256], ["O", 0.9546, 0.4902, 0.4825], ["O", 0.7988, 0.2986, 0.5695], ["Ta", 0.5172, 0.1115, 0.6584], ["O", 0.8047, 0.0706, 0.9477], ["O", 0.0303, 0.8892, 0.8602], ["O", 0.2787, 0.8276, 0.8835], ["O", 0.9921, 0.2683, 0.5166], ["O", 0.5583, 0.8401, 0.8345], ["O", 0.4911, 0.2222, 0.9458], ["O", 0.4162, 0.448, 0.6461], ["Ta", 0.2701, 0.7592, 0.9404], ["O", 0.0698, 0.6731, 0.8512], ["O", 0.5812, 0.6392, 0.6599], ["O", 0.0704, 0.3801, 0.6433], ["O", 0.6688, 0.632, 0.7267], ["O", 0.5656, 0.1736, 0.6092], ["O", 0.6763, 0.8772, 0.9431], ["O", 0.8834, 0.5132, 0.8583], ["O", 0.015, 0.0469, 0.4852], ["O", 0.4301, 0.6184, 0.8415], ["O", 0.5545, 0.5892, 0.5764], ["O", 0.1451, 0.1404, 0.9747], ["O", 0.6494, 0.648, 0.9753], ["O", 0.4052, 0.0345, 0.8716], ["O", 0.3586, 0.4267, 0.5581], ["Ta", 0.7961, 0.5902, 0.7643], ["O", 0.9511, 0.6224, 0.7901], ["Ta", 0.9332, 0.7642, 0.8323], ["O", 0.3397, 0.8953, 0.5672], ["Ta", 0.6516, 0.1145, 0.5589], ["Ta", 0.584, 0.6745, 0.8314], ["O", 0.1648, 0.1569, 0.6602], ["O", 0.99, 0.1895, 0.5976], ["Ta", 0.6558, 0.7218, 0.6089], ["O", 0.4037, 0.4108, 0.9921], ["O", 0.7315, 0.413, 0.9564], ["O", 0.2851, 0.2266, 0.8977]]}, "structure_after_r2scan": {"lattice_angstrom": [[11.361, 0.0, 0.0], [0.0, 11.361, 0.0], [0.0, 0.0, 32.385]], "sites_fractional": [["Ge", 0.9752, 0.9775, 0.4365], ["Ge", 0.2795, 0.2659, 0.4397], ["Ge", 0.027, 0.5309, 0.439], ["Ge", 0.2347, 0.7366, 0.4415], ["Ge", 0.5198, 0.0297, 0.4333], ["Ge", 0.7287, 0.2303, 0.4349], ["Ge", 0.4827, 0.4798, 0.4372], ["Ge", 0.7776, 0.77, 0.4299], ["Ge", 0.1281, 0.3755, 0.3995], ["Ge", 0.3775, 0.1324, 0.3916], ["Ge", 0.1285, 0.8763, 0.397], ["Ge", 0.3723, 0.6257, 0.3971], ["Ge", 0.6258, 0.377, 0.3939], ["Ge", 0.8747, 0.1242, 0.3944], ["Ge", 0.6232, 0.8765, 0.3943], ["Ge", 0.8874, 0.6265, 0.3915], ["Ge", 0.0028, 0.2521, 0.3525], ["Ge", 0.2503, 0.0009, 0.3513], ["Ge", 0.0075, 0.7555, 0.3494], ["Ge", 0.2496, 0.4988, 0.352], ["Ge", 0.5028, 0.2552, 0.3487], ["Ge", 0.7494, 0.0006, 0.35], ["Ge", 0.4983, 0.7485, 0.3517], ["Ge", 0.7532, 0.5015, 0.3508], ["Ge", 0.125, 0.125, 0.307], ["Ge", 0.375, 0.375, 0.307], ["Ge", 0.125, 0.625, 0.307], ["Ge", 0.375, 0.875, 0.307], ["Ge", 0.625, 0.125, 0.307], ["Ge", 0.875, 0.375, 0.307], ["Ge", 0.625, 0.625, 0.307], ["Ge", 0.875, 0.875, 0.307], ["Ge", 0.0, 0.0, 0.2631], ["Ge", 0.25, 0.25, 0.2631], ["Ge", 0.0, 0.5, 0.2631], ["Ge", 0.25, 0.75, 0.2631], ["Ge", 0.5, 0.0, 0.2631], ["Ge", 0.75, 0.25, 0.2631], ["Ge", 0.5, 0.5, 0.2631], ["Ge", 0.75, 0.75, 0.2631], ["Ge", 0.125, 0.375, 0.2193], ["Ge", 0.375, 0.125, 0.2193], ["Ge", 0.125, 0.875, 0.2193], ["Ge", 0.375, 0.625, 0.2193], ["Ge", 0.625, 0.375, 0.2193], ["Ge", 0.875, 0.125, 0.2193], ["Ge", 0.625, 0.875, 0.2193], ["Ge", 0.875, 0.625, 0.2193], ["Ge", 0.0, 0.25, 0.1754], ["Ge", 0.25, 0.0, 0.1754], ["Ge", 0.0, 0.75, 0.1754], ["Ge", 0.25, 0.5, 0.1754], ["Ge", 0.5, 0.25, 0.1754], ["Ge", 0.75, 0.0, 0.1754], ["Ge", 0.5, 0.75, 0.1754], ["Ge", 0.75, 0.5, 0.1754], ["Ge", 0.125, 0.125, 0.1316], ["Ge", 0.375, 0.375, 0.1316], ["Ge", 0.125, 0.625, 0.1316], ["Ge", 0.375, 0.875, 0.1316], ["Ge", 0.625, 0.125, 0.1316], ["Ge", 0.875, 0.375, 0.1316], ["Ge", 0.625, 0.625, 0.1316], ["Ge", 0.875, 0.875, 0.1316], ["Ge", 0.9932, 0.005, 0.0905], ["Ge", 0.257, 0.2414, 0.0887], ["Ge", 0.0003, 0.4983, 0.088], ["Ge", 0.2461, 0.7552, 0.0866], ["Ge", 0.5023, 0.9965, 0.0864], ["Ge", 0.7526, 0.2527, 0.0874], ["Ge", 0.4987, 0.4951, 0.0861], ["Ge", 0.7528, 0.7489, 0.0849], ["Ge", 0.1265, 0.3649, 0.0488], ["Ge", 0.3752, 0.1161, 0.0412], ["Ge", 0.1054, 0.8787, 0.0458], ["Ge", 0.3855, 0.6391, 0.044], ["Ge", 0.6262, 0.371, 0.0415], ["Ge", 0.8604, 0.1108, 0.0453], ["Ge", 0.6412, 0.8931, 0.0408], ["Ge", 0.8732, 0.6085, 0.0409], ["Ge", 0.0161, 0.2163, 0.0082], ["Ge", 0.2212, 0.0081, 0.0022], ["Ge", 0.9981, 0.7403, 0.9997], ["Ge", 0.2572, 0.4423, 0.9969], ["Ge", 0.4855, 0.2574, 0.9973], ["Ge", 0.7921, 0.9714, 0.9897], ["Ge", 0.5268, 0.7475, 0.0009], ["Ge", 0.7219, 0.5101, 0.9909], ["Ta", 0.8214, 0.9789, 0.7644], ["Ta", 0.0858, 0.0212, 0.6236], ["O", 0.8253, 0.7623, 0.8782], ["O", 0.9747, 0.337, 0.8078], ["O", 0.9477, 0.433, 0.5726], ["O", 0.4003, 0.9412, 0.7987], ["Ta", 0.2784, 0.9132, 0.8391], ["Ta", 0.7811, 0.9605, 0.6564], ["O", 0.9143, 0.8599, 0.7925], ["Ta", 0.2487, 0.6312, 0.8527], ["Ta", 0.9993, 0.0255, 0.8503], ["O", 0.1592, 0.0115, 0.8226], ["Ta", 0.4032, 0.521, 0.5966], ["Ta", 0.8641, 0.3869, 0.5201], ["O", 0.7236, 0.6849, 0.4714], ["O", 0.0106, 0.2566, 0.7302], ["O", 0.6744, 0.9584, 0.7882], ["O", 0.7439, 0.4993, 0.5289], ["O", 0.9514, 0.9744, 0.651], ["O", 0.8869, 0.7711, 0.9619], ["O", 0.5095, 0.6878, 0.7782], ["O", 0.5381, 0.218, 0.5316], ["Ta", 0.538, 0.8571, 0.788], ["Ta", 0.439, 0.3828, 0.7056], ["Ta", 0.4183, 0.8765, 0.518], ["O", 0.2598, 0.3522, 0.705], ["O", 0.5172, 0.7521, 0.5131], ["O", 0.8731, 0.8707, 0.4544], ["Ta", 0.7539, 0.7288, 0.9304], ["O", 0.3193, 0.1734, 0.5742], ["O", 0.4654, 0.25, 0.845], ["O", 0.1877, 0.8941, 0.6335], ["O", 0.8042, 0.3936, 0.7533], ["O", 0.5386, 0.8434, 0.7288], ["O", 0.3794, 0.7493, 0.6781], ["O", 0.1298, 0.6324, 0.4601], ["O", 0.5857, 0.0834, 0.8827], ["O", 0.2496, 0.7605, 0.8135], ["Ta", 0.3748, 0.2574, 0.5339], ["O", 0.4298, 0.7493, 0.9575], ["Ta", 0.7297, 0.1244, 0.9025], ["O", 0.4356, 0.9978, 0.4778], ["O", 0.2552, 0.9084, 0.9622], ["O", 0.0612, 0.3708, 0.8838], ["O", 0.7781, 0.2987, 0.4802], ["Ta", 0.5769, 0.3327, 0.8101], ["Ta", 0.7288, 0.511, 0.6747], ["O", 0.6428, 0.035, 0.6808], ["O", 0.5647, 0.9822, 0.5457], ["O", 0.593, 0.4375, 0.8603], ["O", 0.7115, 0.2467, 0.8037], ["Ta", 0.0143, 0.4703, 0.8397], ["O", 0.2661, 0.2098, 0.4909], ["O", 0.2955, 0.8026, 0.486], ["O", 0.9769, 0.268, 0.9581], ["Ta", 0.8773, 0.2538, 0.7685], ["O", 0.29, 0.5974, 0.9991], ["O", 0.4134, 0.5417, 0.7236], ["O", 0.3161, 0.6573, 0.6037], ["O", 0.5135, 0.8003, 0.6106], ["O", 0.4441, 0.213, 0.6892], ["O", 0.7576, 0.2843, 0.8923], ["O", 0.8113, 0.55, 0.9434], ["O", 0.8203, 0.9038, 0.7148], ["O", 0.4835, 0.3335, 0.7622], ["O", 0.7609, 0.5786, 0.6238], ["O", 0.1141, 0.7105, 0.9647], ["O", 0.8407, 0.0341, 0.8745], ["O", 0.9271, 0.0948, 0.7997], ["Ta", 0.9007, 0.3199, 0.6096], ["O", 0.8049, 0.3668, 0.6547], ["O", 0.745, 0.8115, 0.641], ["O", 0.0598, 0.123, 0.8904], ["Ta", 0.1228, 0.2791, 0.6882], ["O", 0.81, 0.1286, 0.7362], ["O", 0.5986, 0.4077, 0.6916], ["O", 0.7466, 0.0381, 0.6075], ["O", 0.8583, 0.5621, 0.7085], ["Ta", 0.9645, 0.1003, 0.5349], ["O", 0.2596, 0.5994, 0.9098], ["Ta", 0.425, 0.1601, 0.8925], ["O", 0.0703, 0.9972, 0.5664], ["Ta", 0.1156, 0.2653, 0.9229], ["Ta", 0.5007, 0.681, 0.7126], ["O", 0.7121, 0.7303, 0.5571], ["Ta", 0.641, 0.625, 0.5155], ["Ta", 0.7241, 0.4517, 0.9004], ["O", 0.3891, 0.3681, 0.4577], ["O", 0.7501, 0.6819, 0.807], ["O", 0.4024, 0.9777, 0.6469], ["O", 0.6309, 0.1215, 0.4544], ["O", 0.1855, 0.3901, 0.953], ["O", 0.6392, 0.496, 0.7932], ["O", 0.8032, 0.0716, 0.5309], ["O", 0.1828, 0.4964, 0.8273], ["O", 0.654, 0.6201, 0.8902], ["O", 0.5344, 0.5279, 0.4852], ["Ta", 0.3466, 0.8241, 0.6256], ["O", 0.9546, 0.478, 0.4835], ["O", 0.7826, 0.2785, 0.5693], ["Ta", 0.5077, 0.0977, 0.6564], ["O", 0.7366, 0.0996, 0.9585], ["O", 0.0154, 0.8676, 0.8616], ["O", 0.2582, 0.8032, 0.887], ["O", 0.9867, 0.2543, 0.5203], ["O", 0.5622, 0.7891, 0.8418], ["O", 0.4892, 0.2002, 0.9452], ["O", 0.4094, 0.4349, 0.6442], ["Ta", 0.2674, 0.7435, 0.9441], ["O", 0.0502, 0.6461, 0.8565], ["O", 0.5746, 0.6239, 0.6606], ["O", 0.0453, 0.3569, 0.6477], ["O", 0.6658, 0.6196, 0.7259], ["O", 0.5647, 0.1648, 0.609], ["O", 0.674, 0.8598, 0.9407], ["O", 0.8613, 0.492, 0.8659], ["O", 0.0184, 0.0361, 0.4848], ["O", 0.4138, 0.5939, 0.8449], ["O", 0.5487, 0.5765, 0.576], ["O", 0.1372, 0.1324, 0.9811], ["O", 0.6446, 0.6521, 0.9801], ["O", 0.3611, 0.0124, 0.8778], ["O", 0.353, 0.4167, 0.5552], ["Ta", 0.7867, 0.5609, 0.7639], ["O", 0.9398, 0.5852, 0.7933], ["Ta", 0.9193, 0.7354, 0.8332], ["O", 0.3372, 0.884, 0.5678], ["Ta", 0.6512, 0.1097, 0.5589], ["Ta", 0.5761, 0.6199, 0.8347], ["O", 0.1551, 0.1363, 0.6609], ["O", 0.9777, 0.1679, 0.6], ["Ta", 0.6487, 0.7053, 0.609], ["O", 0.4014, 0.3888, 0.9928], ["O", 0.6495, 0.4146, 0.9513], ["O", 0.2747, 0.219, 0.9057]]}, "definitions": "The barrier for holes is the channel's valence edge less the insulator's, and that for electrons is the insulator's conduction edge less the channel's. By our own rule, the glass's valence edge passes over one filled level for every 20 anions, which in oxides usually puts it 0.2 to 0.7 eV under the highest, and with nitrogen can put it further. Its conduction edge passes over up to as many empty levels that are spread over fewer than ten atoms.", "run_times": ["r²SCAN and HSE06 on the channel's crystal in our DFT code (8 atoms): 44 s on 16 vCPUs (Intel Xeon).", "melt, quench and vibrations of the glass with PET-MAD, 6 runs (98 atoms): 900 to 1,981 s each on 4 vCPUs (AMD EPYC, Intel Xeon).", "r²SCAN relaxation of the glass in our DFT code, 6 runs (98 atoms): 135 to 507 s each on 16 vCPUs (AMD EPYC, Intel Xeon).", "levels of the glass in our DFT code, once with HSE06 and twice with dielectric-dependent PBE0, 6 runs (98 atoms): 205 to 414 s each on 16 vCPUs (AMD EPYC).", "melt and quench of the insulator on the channel with PET-MAD, 10 runs (223 atoms): 546 to 2,212 s each on 16 vCPUs (AMD EPYC, Intel Xeon).", "r²SCAN relaxation of the stack in our DFT code, 10 runs (223 atoms): 285 to 540 s each on 16 vCPUs (AMD EPYC, Intel Xeon)."]}